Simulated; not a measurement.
{"formula": "Rh7Ir2", "space_group": "P-31m", "property": "Bader charges", "method": {"name": "r²SCAN, with Bader's analysis of the density", "program": "our DFT code", "known_error": "In our tests on over 100 crystals, our DFT code's and VASP's mean charges of an element differed by 0.01 e in the median, and by about 0.3 e at most, in perchlorates, where our DFT code's match a calculation with all the electrons."}, "notes": ["A Bader charge is not an oxidation state: in a salt it's usually smaller, and in an alloy it also counts how the atoms share the space.", "Our own script averages the atoms' charges, and gives any maximum of the density on a bond between two like atoms of a non-metal or metalloid to those atoms.", "Electrons between the atoms, as in an electride, count as an atom's unless the density has a maximum there.", "The values leave out spin–orbit coupling."], "values": {"mean_charges_e": {"Rh": 0.03, "Ir": -0.1}, "mean_basin_volumes_Å3": {"Rh": 13.5, "Ir": 14.9}}, "structure": {"cell": {"a": 4.665, "c": 6.6}, "sites": [["Rh", "1a", 0, 0, 0], ["Rh", "6k", 0.3353, 0, 0.3327], ["Ir", "2c", "1/3", "2/3", 0]], "relaxed_in": "r²SCAN", "starting_structure": "a calculated one from the Alexandria database"}, "ground_state": {"method": "r²SCAN", "program": "our DFT code", "energy_above_hull_meV_per_atom": 3, "magnetic_order": "none"}, "run_times": {"this_property": ["Our DFT code, r²SCAN single point with Bader charges (9 atoms, 648 k-points): 28 s on 4 vCPUs (AMD EPYC)."]}}